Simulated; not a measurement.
{"formula": "BaCuBr3", "space_group": "P2_1/c", "property": "Bader charges", "method": {"name": "r²SCAN+rVV10, with Bader's analysis of the density", "program": "our DFT code", "known_error": "In our tests on over 100 crystals, our DFT code's and VASP's mean charges of an element differed by 0.01 e in the median, and by about 0.3 e at most, in perchlorates, where our DFT code's match a calculation with all the electrons."}, "notes": ["Sites are numbered by element in the order of the structure's list, and are given only where an element's atoms differ by 0.05 e or more.", "A Bader charge is not an oxidation state: in a salt it's usually smaller, and in an alloy it also counts how the atoms share the space.", "Our own script averages the atoms' charges, and gives any maximum of the density on a bond between two like atoms of a non-metal or metalloid to those atoms.", "The remaining notes are on the crystal's structure and ground state.", "r²SCAN binds monovalent Cu in halides too weakly against divalent Cu and the metal, by 0.3 to 0.5 eV for each Cu atom in our tests against measurement. So it makes the real CuCl, CuBr and CuI unstable, and halides with less Cu too stable.", "r²SCAN+rVV10 puts Cu's and Ag's filled d levels too high, so such a compound's gap is typically 1 to 2 eV too narrow, and can close."], "structure": {"cell": {"a": 6.65, "b": 9.135, "c": 11.766, "beta": 124.46}, "sites": [["Ba", "4e", 0.1816, 0.1139, 0.2572], ["Cu", "4e", 0.0926, 0.6224, 0.0241], ["Br", "4e", 0.0922, 0.1642, 0.9512], ["Br", "4e", 0.3279, 0.6919, 0.9361], ["Br", "4e", 0.3085, 0.0303, 0.7233]], "relaxed_in": "r²SCAN+rVV10", "starting_structure": "a calculated one from the Alexandria database"}, "values": {"mean_charges_e": {"Ba": 1.57, "Cu": 0.45, "Br": -0.67}, "charges_of_unlike_sites_e": {"Br1": -0.69, "Br2": -0.69, "Br3": -0.64}, "mean_basin_volumes_Å3": {"Ba": 26.8, "Cu": 14.5, "Br": 35.2}}, "ground_state": {"method": "r²SCAN+rVV10", "program": "our DFT code", "energy_above_hull_meV_per_atom": 23, "magnetic_order": "none"}, "run_times": {"this_property": ["Our DFT code, r²SCAN+rVV10 single point with Bader charges (20 atoms, 72 k-points): 35 s on 16 vCPUs (Intel Xeon)."]}}